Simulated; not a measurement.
{"formula": "MoSi2", "space_group": "I4/mmm", "property": "dilute substitutional solute", "of": {"solute": "As"}, "method": {"name": "r²SCAN supercell, relaxed in a fixed cell and corrected for its strain", "program": "dft", "known_error": "In pure non-magnetic metals, plain r²SCAN missed 22 measured heats of solution by 0.13 eV on average and up to 0.5, 32 changes of volume by 0.6 Å³ and up to 3.8, with transition metals' the worst, and 18 bindings with a vacancy by 0.07 eV and up to 0.2, and all three heats at saturation were 0.3 to 0.7 eV too high; no compound was checked."}, "notes": ["One atom of As took the place of one of Si or Mo in a supercell of 60 atoms that repeats every 10.1 Å, and the atoms were relaxed in the fixed cell. Each of two unlike sites was calculated.", "No site between the atoms was calculated. Each relaxation kept its starting symmetry, so a lower form with less would have been missed. Zero-point motion and the entropy of vibrations are left out."], "caution": "Some of these results are doubtful; see the notes after them.", "structure": {"cell": {"a": 3.202, "c": 7.819}, "sites": [["Mo", "2a", 0, 0, 0], ["Si", "4e", 0, 0, 0.3353]], "relaxed_in": "r²SCAN", "starting_structure": "a measured one from the Crystallography Open Database"}, "values": {"replaces": "Si", "heat_of_solution_from_its_element_eV": 0.45, "chemical_potential_of_the_replaced_atom_for_that_heat_from_its_element_eV": -0.55, "heat_of_solution_at_saturation_eV": 0.7, "change_of_volume_Å3_per_solute_atom": 2.8, "strongest_binding_with_a_neighbouring_vacancy_that_is_not_rare_at_that_chemical_potential_eV": null}, "ground_state": {"method": "r²SCAN", "program": "dft", "energy_above_hull_meV_per_atom": 0, "magnetic_order": "none"}, "notes_on_the_results": {"notes": ["With a vacancy of Si at 2.58 Å, a check fails. The electrons or holes that it frees crowd the bands of so small a supercell, which can make its energy far too high. So any figure below for the binding energy is only as calculated, and doesn't count as a value.", "Its heat of solution on Si is 0.45 eV, counted from black As (space group Cmce, not its usual form). That is for the growth of the host that favours the solute most, with a chemical potential, counted from the element at 0 K, of −0.55 eV for Si, in equilibrium with solid Mo₅Si₃ from the Materials Project. It would be 5.51 eV on Mo, in the growth that favours each. So those differences aren't site preferences. In a growth in which the host is poorest in Si, the As prefers the site of Si to that of Mo by 6.16 eV. In a growth in which the host is poorest in Mo, the As prefers the site of Si to that of Mo by 4.50 eV. At saturation the heat on Si is 0.70 eV, with chemical potentials, counted from the elements at 0 K, of −0.11 eV for As and −0.41 eV for Si, in equilibrium with solid MoAs₂ from the Materials Project. The higher that is, the less dissolves.", "Relaxing moves the nearest atoms: 5 Si by 0.06 Å outwards on average; 5 Mo by under 0.01 Å on average. By the cell's stress and the host's bulk modulus, each atom of As would swell the crystal by 2.8 Å³, or 21% of a mean atom's volume. No moment was put on the solute.", "Its binding energy with a vacancy of Si at 2.58 Å is 0.99 eV, so they attract. There the As, which is on Si, moves 0.17 Å towards the empty site. With other neighbours it is 0.81 eV for Si at 2.63 Å, 0.57 eV for Mo at 2.62 Å and 0.22 eV for Mo at 2.60 Å. Each is counted from the solute and the vacancy in cells of their own, with every cell corrected for its strain. A lone vacancy takes 2.39 eV on Si and 3.61 eV on Mo, in the growth for which the heat of solution is given. A kind that takes over 0.3 eV more than the cheapest is rare, and its binding doesn't count.", "With the As on Mo, a check fails. The electrons or holes that it frees crowd the bands of so small a supercell, which can make its energy far too high. That bears on no value, but does on any figure above for that site or pair."]}, "run_times": {"this_property": ["Choice of a supercell: 4 s on 16 vCPUs (Intel Xeon).", "r²SCAN single point, 3 runs (3 atoms, 4,000 k-points): 35 to 55 s each on 4 vCPUs (Intel Xeon), summing to 2.4 min.", "r²SCAN single point, 16 runs: from 20 s (59 atoms, 3×3×3 k-mesh, spin-polarised) to 4.2 min (59 atoms, 200 k-points) on 16 vCPUs, summing to 22 min.", "r²SCAN relaxation in a fixed cell, 16 runs (3×3×3 k-mesh): from 14 s (60 atoms, 4 steps) to 69 s (59 atoms, 5 steps) on 16 vCPUs (AMD EPYC), summing to 9.0 min.", "Together these used 8.5 vCPU-hours.", "Its runs, timed or not, include those on the perfect crystal, but not any shared ones behind its elements' energies and its competing phases."]}}